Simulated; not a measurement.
{"formula": "La2GdAuO6", "space_group": "P-1", "property": "Bader charges", "method": {"name": "r²SCAN, with Bader's analysis of the density", "program": "our DFT code", "known_error": "In our tests on over 100 crystals, our DFT code's and VASP's mean charges of an element differed by 0.01 e in the median, and by about 0.3 e at most, in perchlorates, where our DFT code's match a calculation with all the electrons."}, "notes": ["Sites are numbered by element in the order of the structure's list, and are given only where an element's atoms differ by 0.05 e or more.", "A Bader charge is not an oxidation state: in a salt it's usually smaller, and in an alloy it also counts how the atoms share the space.", "Our own script averages the atoms' charges, and gives any maximum of the density on a bond between two like atoms of a non-metal or metalloid to those atoms.", "The values leave out spin–orbit coupling.", "The remaining notes are on the crystal's structure and ground state.", "The gap in r²SCAN is typically 20 to 30% too narrow, by our tests.", "r²SCAN can choose the wrong magnetic order, or give one to a crystal that really has none."], "structure": {"cell": {"a": 3.769, "b": 5.694, "c": 7.332, "alpha": 89.88, "beta": 78.12, "gamma": 89.35}, "sites": [["La", "2i", 0.3967, 0.5285, 0.2657], ["Gd", "1a", 0, 0, 0], ["Au", "1b", 0, 0, 0.5], ["O", "2i", 0.1138, 0.1885, 0.7111], ["O", "2i", 0.1561, 0.7006, 0.6091], ["O", "2i", 0.4825, 0.249, 0.0238]], "relaxed_in": "r²SCAN", "starting_structure": "a calculated one from the Open Quantum Materials Database"}, "values": {"mean_charges_e": {"La": 2.13, "Gd": 2.17, "Au": 1.12, "O": -1.26}, "charges_of_unlike_sites_e": {"O1": -1.19, "O2": -1.19, "O3": -1.39}, "mean_basin_volumes_Å3": {"La": 18.2, "Gd": 15.2, "Au": 18.5, "O": 14.0}}, "ground_state": {"method": "r²SCAN", "program": "our DFT code", "energy_above_hull_meV_per_atom": 20, "magnetic_order": "antiferromagnetic"}, "run_times": {"this_property": ["Our DFT code, r²SCAN single point with Bader charges (20 atoms, 128 k-points, spin-polarised): 60 s on 16 vCPUs (Intel Xeon)."]}}